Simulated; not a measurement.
{"formula": "TaNb3W4", "space_group": "Pmmm", "property": "orbital make-up of the electronic states", "method": {"name": "r²SCAN, with Löwdin's projections of the states", "program": "our DFT code", "known_error": "In our tests on 61 crystals, our DFT code and VASP agreed within 0.05 eV on a centre and 1 point on a share nine times in ten, but another choice of orbitals often changes a share by 10 to 60% of itself, and typically moves a centre by 0.1 eV, or by 0.3 for an early metal's d and 0.7 for a metal's p."}, "notes": ["Our DFT code projects the states on free atoms' orbitals, made orthogonal by Löwdin's method, and our own script averages over energy, so counts and shares are approximate.", "A shell's centre is the mean energy of the middle 80% of its filled states, over all its element's atoms, and its marks are the means around their 10% and 90% points. Its count includes its share of the bonds, so a formally empty shell has one too.", "Energies are from the Fermi level, and states are counted down to −17 eV. A shell may have gaps between its marks, so its centre is a mean and needn't be a level. Weight in a distant band can pull a mark far out, and the centre too.", "Densities of states are of both spins, and are converged to about 5%, except beside narrow peaks and in dips. Those at the Fermi level are averaged over about 0.1 eV, so beside a steep edge they take in its tail.", "The rest of the states lies in shells that aren't named, such as most elements' outer s, or in no orbital, as between the atoms. Most metals' empty p shells aren't projected on, so their neighbours' counts and shares take in part of that weight.", "These states are calculated without spin–orbit coupling, which would split Ta 5d and W 5d."], "structure": {"cell": {"a": 3.232, "b": 4.561, "c": 9.123}, "sites": [["Ta", "1a", 0, 0, 0], ["Nb", "1c", 0, 0, 0.5], ["Nb", "2r", 0, 0.5, 0.2493], ["W", "1f", 0.5, 0.5, 0], ["W", "1h", 0.5, 0.5, 0.5], ["W", "2s", 0.5, 0, 0.2503]], "relaxed_in": "r²SCAN", "starting_structure": "a calculated one from the Alexandria database"}, "values": {"filled_shells": {"Ta 5d": {"electrons_per_atom": 4.0, "centre_eV": -2.12, "lower_mark_eV": -4.2, "upper_mark_eV": -0.5}, "Nb 4d": {"electrons_per_atom": 4.3, "centre_eV": -2.11, "lower_mark_eV": -4.2, "upper_mark_eV": -0.5}, "W 5d": {"electrons_per_atom": 4.9, "centre_eV": -1.98, "lower_mark_eV": -3.9, "upper_mark_eV": -0.5}}, "states_at_the_fermi_level_per_eV_per_atom": 0.69, "mean_states_per_eV_per_atom_in_ranges_from_the_fermi_level": {"−1.5 to 0 eV": 1.28, "−0.3 to 0 eV": 0.91, "0 to 0.3 eV": 0.5, "0 to 1.5 eV": 0.41}, "shares_at_the_fermi_level_percent": {"W 5d": 47, "Nb 4d": 27, "Ta 5d": 9, "the rest": 17}, "states_at_the_fermi_level_per_eV_per_atom_of_its_element": {"Ta 5d": 0.5, "Nb 4d": 0.49, "W 5d": 0.65}}, "ground_state": {"method": "r²SCAN", "program": "our DFT code", "energy_above_hull_meV_per_atom": 27, "magnetic_order": "none"}, "notes_on_the_results": {"notes": ["Within 1.5 eV of the Fermi level the density of states, per eV and atom and averaged over about 0.1 eV, is highest (1.75) at −0.80 eV. It stays above half of that from −2.33 to −0.12 eV, which reaches beyond those 1.5 eV. Within 1.5 eV of the Fermi level it is lowest (0.32) at +1.40 eV."]}, "run_times": {"this_property": ["Our DFT code, r²SCAN single point with density of states (8 atoms, 352 k-points, 2,400-point k-mesh for the density of states): 25 s on 16 vCPUs (AMD EPYC)."]}}